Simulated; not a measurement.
{"formula": "Na3Er(PO4)2", "space_group": "C2/m", "property": "relaxed structure and formation energy", "method": {"name": "r²SCAN", "program": "our DFT code", "known_error": "On compounds of trivalent lanthanides with 4f in the core in our tests, it missed measured volumes by 1.5% and five formation enthalpies by 0.1 eV per atom on average. Its competing phases and elements may have used any of our builds. Put on one zero, their energies agreed within 0.13 meV per atom in nine of ten, but about one magnetic run in fifty ended in another state."}, "notes": ["A learned potential took the relaxation's first steps, and DFT finished it. No distortion of lower symmetry was looked for, except any that an order of spins or orbitals brings, so the crystal may be unstable against one.", "The hull is built from a list of measured and predicted phases of these elements, in the same method. Most of those were relaxed by a learned potential and then loosely by DFT, which in a few left the potential's cell as it was.", "A label such as Na1 counts that element's sites, in the structure's order.", "The formation energy is relative to bcc Na, hcp Er (taken without spin, though weak 5d moments would lower that metal by about 20 meV per atom in r²SCAN with 4f frozen), black P (measured enthalpies usually start from red P or else from white P, which lies higher) and O₂ molecules.", "Our list of phases has no other structure of this formula, so none was compared.", "Er is calculated as trivalent, with its 4f electrons held in the core, so their moment and levels are left out. Its PAW file is pslibrary's, regenerated with an added f projector that was set by agreement with VASP.", "Holding 4f in the core leaves false steps in formation energy from one lanthanide to the next. In our tests against measurement, and relative to La₂O₃, the sesquioxides in plain r²SCAN are bound too weakly by 0.4 eV for each Pr, 0.25 for Nd and 0.1 for Sm, and too strongly by up to 0.1 for Tb to Er and 0.2 for Tm. Gd's and Lu's, with 4f in the valence, are 0.15 and 0.2 too weak on that scale. The steps are smaller in alloys. The energy above the hull mostly cancels these steps. A frozen 4f shell overstates the lanthanides' contraction. In our r²SCAN tests against measured cells, insulators' volumes were typically 2% too large with Pr or Nd and 1 to 2% too small with Dy to Tm, against 0.5% too large with Y, La or Lu.", "The gap in r²SCAN is usually too narrow, but the 4f levels that are left out, above all Pr's and Tb's, can really lie inside a wide gap, and make the real one narrower still."], "structure": {"cell": {"a": 8.796, "b": 5.569, "c": 7.03, "beta": 90.03}, "sites": [["Na", "2a", 0, 0, 0], ["Na", "4i", 0.3144, 0, 0.7867], ["Er", "2c", 0, 0, 0.5], ["P", "4i", 0.3472, 0, 0.2725], ["O", "4i", 0.2495, 0, 0.4541], ["O", "4i", 0.2465, 0, 0.0981], ["O", "8j", 0.0472, 0.2746, 0.7265]], "relaxed_in": "r²SCAN", "before_relaxation": {"source": "a guess, made by putting other elements into another crystal's structure, and relaxing or resizing it with learned potentials", "space_group": "C2/m", "cell": {"a": 8.825, "b": 5.572, "c": 7.065, "beta": 90.01}, "sites": [["Na", "2a", 0, 0, 0], ["Na", "4i", 0.3154, 0, 0.7846], ["Er", "2c", 0, 0, 0.5], ["P", "4i", 0.3466, 0, 0.2725], ["O", "4i", 0.246, 0, 0.4498], ["O", "4i", 0.2496, 0, 0.0966], ["O", "8j", 0.0481, 0.275, 0.7236]]}}, "values": {"formation_energy_eV_per_atom": -2.785, "energy_above_hull_meV_per_atom": 0, "band_gap_eV": 5.58, "gap_is_direct": false, "least_direct_gap_eV": 5.61, "density_g_per_cm3": 4.11, "volume_Å3_per_atom": 12.3, "magnetic_order_without_4f_moments": "none", "dimensions_of_bonding": 3, "is_polar": false, "nearest_neighbours_Å": {"P–O": 1.51, "Er–O": 2.22, "Na–O": 2.27}, "neighbours": {"Na1": "6 O (2 at 2.28 and 4 at 2.49 Å) [NaO₆ octahedron, angles 76 to 104°]", "Na2": "8 O (4 at 2.27 to 2.44 and 4 at 2.84 to 2.95 Å) [2 more O at 3.31 Å]", "Er": "6 O (2 at 2.22 and 4 at 2.25 Å) [ErO₆ octahedron, angles 85 to 95°]", "P": "4 O (1 at 1.51, 1 at 1.54 and 2 at 1.56 Å)", "O1": "1 P at 1.54 Å, 1 Er at 2.22 Å and 1 Na at 2.41 Å", "O2": "1 P at 1.51 Å and 4 Na (1 at 2.27, 1 at 2.28 and 2 at 2.95 Å)", "O3": "1 P at 1.56 Å, 1 Er at 2.25 Å and 3 Na (1 at 2.44, 1 at 2.49 and 1 at 2.84 Å)"}, "shortest_distances_of_other_pairs_Å": {"Na–P": 3.01, "Na–Na": 3.15, "Na–Er": 3.42}, "lowest_mixture_of_other_formulas": [{"formula": "Na3PO4", "space_group": "P-42_1c", "share_of_atoms": 0.571, "formation_energy_eV_per_atom": -2.371, "structure_is_from": "the Materials Project"}, {"formula": "ErPO4", "space_group": "I4_1/amd", "share_of_atoms": 0.429, "formation_energy_eV_per_atom": -3.337, "structure_is_from": "the Materials Project"}], "energy_above_that_mixture_meV_per_atom": 0}, "notes_on_the_results": {"notes": ["Through its 6 O, Na1 shares faces with 2 Na, edges with 4 Na and 2 Er, and corners with 6 P. Through its 8 O, Na2 shares faces with 1 Na and 1 Er, edges with 4 Na and 3 P, and corners with 6 Na, 2 Er and 2 P. Through its 6 O, Er shares faces with 2 Na, edges with 2 Na, and corners with 4 Na and 6 P. Through its 4 O, P shares edges with 3 Na, and corners with 5 Na and 3 Er.", "The relaxed crystal is itself among the listed phases, one built by analogy with a form of Na₃InP₂O₈.", "No moments survive from a start with parallel spins.", "The band gap is indirect, from the zone-boundary point k = (1, 0, 0) to Γ. The least direct gap lies at Γ. Here k is in the reciprocal axes of the conventional cell."]}, "run_times": {"relaxation_and_ground_state": ["The learned potential PET-OMat, first guess at the structure, which DFT may not use (14 atoms): 8 s on 4 vCPUs (Intel Xeon).", "Our DFT code, r²SCAN single point, 2 runs (14 atoms): 13 s (48 k-points, spin-polarised) and 24 s (245 k-points) on 4 vCPUs (Intel Xeon).", "Our DFT code, r²SCAN relaxation (14 atoms, 48 k-points, 7 steps): 18 s on 4 vCPUs (Intel Xeon).", "Our DFT code, r²SCAN single point with band energies (14 atoms, 64 k-points, bands at 107 k-points): 13 s on 16 vCPUs (Intel Xeon).", "Our DFT code, r²SCAN single point with band energies (14 atoms, 64 k-points, bands at 10 k-points): 13 s on 4 vCPUs (Intel Xeon).", "Together these used 8.5 vCPU-minutes."]}}